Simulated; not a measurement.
{"formula": "Sc3Co2IrSn3", "space_group": "P-62m", "property": "altermagnetism and spin splitting", "method": {"name": "r²SCAN", "program": "dft", "known_error": "Its classing of a given order agreed with a second analysis for all 137 antiferromagnets in our tests, so it is as sure as the calculated order and structure."}, "notes": ["The values leave out spin–orbit coupling.", "The remaining notes are on the crystal's structure and ground state.", "r²SCAN puts the magnetic metals Cr, Fe and Co too low in energy beside many of their compounds, so one that has been made can seem unstable, most of all where that element is among its competing phases.", "r²SCAN can give a metal moments that are too large, or that the real one lacks, and can choose the wrong order."], "caution": "Some of these results are doubtful; see the notes after them.", "structure": {"cell": {"a": 7.327, "c": 3.571}, "sites": [["Sc", "3f", 0.3896, 0, 0], ["Co", "2d", "1/3", "2/3", 0.5], ["Ir", "1a", 0, 0, 0], ["Sn", "3g", 0.7205, 0, 0.5]], "relaxed_in": "r²SCAN", "starting_structure": "a calculated one from the Open Quantum Materials Database"}, "values": {"is_altermagnet": false, "largest_spin_moment_within_a_sphere_μB": 1.4, "best_other_order_less_best_altermagnet_meV_per_magnetic_atom": null}, "ground_state": {"method": "r²SCAN", "program": "dft", "energy_above_hull_meV_per_atom": 72, "magnetic_order": "antiferromagnetic"}, "notes_on_the_results": {"notes": ["In the calculated order, spins are parallel out to 3.57 Å, and opposed in 2/3 of the Co–Co pairs at 4.23 Å and in 2/3 at 5.54 Å. The real crystal's pattern can be another.", "It isn't an altermagnet, since a translation takes one spin's atoms to the other's, which makes the two spins' bands the same at every k-point. Of the orders that were searched, the best altermagnet lies within 4 meV per Co of it, which is too close to rank. That compares the best order of each sort on the structure and k-points of the search's rougher runs, and so leaves out what each gains by relaxing.", "The remaining notes are on the crystal's structure and ground state.", "In its magnetic order, a distortion strains the crystal by up to 0.9% and shifts atoms by up to 0.06 Å, which is averaged out in the structure that is given."]}}